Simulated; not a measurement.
{"formula": "Pr2Co2SiC", "space_group": "Immm", "property": "altermagnetism and spin splitting", "method": {"name": "r²SCAN", "program": "our DFT code", "known_error": "Its classing of a given order agreed with a second analysis for all 137 antiferromagnets in our tests, so it is as sure as the calculated order and structure."}, "notes": ["In the calculated order, spins are opposed in all of the Co–Co pairs at 2.50 Å and in none at 3.55 Å. The real crystal's pattern can be another.", "The class leaves out the moments of the 4f electrons that are held in the core, and so holds only while those have no order of their own.", "The remaining notes are on the crystal's structure and ground state.", "Pr is calculated as trivalent, with its 4f electrons held in the core, so their moment and levels are left out. Its PAW file is pslibrary's, regenerated with an added f projector that was set by agreement with VASP.", "r²SCAN can give a metal moments that are too large, or that the real one lacks, and can choose the wrong order."], "structure": {"cell": {"a": 3.918, "b": 6.055, "c": 9.14}, "sites": [["Pr", "4i", 0, 0, 0.3095], ["Co", "4g", 0, 0.2066, 0], ["Si", "2b", 0, 0.5, 0.5], ["C", "2d", 0.5, 0, 0.5]], "relaxed_in": "r²SCAN", "starting_structure": "a measured one from the Crystallography Open Database"}, "values": {"is_altermagnet_without_4f_moments": false, "largest_spin_moment_within_a_sphere_without_4f_moments_μB": 0.77}, "ground_state": {"method": "r²SCAN", "program": "our DFT code", "energy_above_hull_meV_per_atom": 0, "magnetic_order_without_4f_moments": "antiferromagnetic"}, "notes_on_the_results": {"notes": ["It isn't an altermagnet, since a translation takes one spin's atoms to the other's, which makes the two spins' bands the same at every k-point. None of the orders that were searched is one."]}}